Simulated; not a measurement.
{"formula": "Ag3AmF7", "space_group": "Cm", "property": "orbital make-up of the electronic states", "method": {"name": "r²SCAN, with Löwdin's projections of the states", "program": "our DFT code", "known_error": "In our tests on 61 crystals, our DFT code and VASP agreed within 0.05 eV on a centre and 1 point on a share nine times in ten, but another choice of orbitals often changes a share by 10 to 60% of itself, and typically moves a centre by 0.1 eV, or by 0.3 for an early metal's d and 0.7 for a metal's p."}, "notes": ["Our DFT code projects the states on free atoms' orbitals, made orthogonal by Löwdin's method, and our own script averages over energy, so counts and shares are approximate.", "A shell's centre is the mean energy of the middle 80% of its filled states, over all its element's atoms, and its marks are the means around their 10% and 90% points. Its count includes its share of the bonds, so a formally empty shell has one too.", "What a shell has below the lowest energy that is counted, as in the 2s bands of N, O and F, is left out, so its count can be short.", "Energies are from the valence-band top, and states are counted down to −12 eV. A shell may have gaps between its marks, so its centre is a mean and needn't be a level. Weight in a distant band can pull a mark far out, and the centre too.", "In reality the 5f states of Am are much changed by spin–orbit coupling and by correlation, which are left out, so their figures are only a rough guide.", "The shares of the highest filled and the lowest empty state are means over any states that are degenerate with them. Those within 0.3 eV can differ, since a flatter band nearby can outweigh that state.", "The rest of the states lies in shells that aren't named, such as most elements' outer s, or in no orbital, as between the atoms. Most metals' empty p shells aren't projected on, so their neighbours' counts and shares take in part of that weight.", "The d shell of Am is wide enough to take in part of the neighbours' states, so its weight in the filled states can be too high.", "The remaining notes are on the crystal's structure and ground state.", "Nearly all the compounds of Am from which the hull is built are copies of like elements' compounds, so a missing competing phase is likelier than usual.", "A partly filled 5f shell has several states in r²SCAN, and a calculation can end in one that is up to 0.1 eV per atom above the lowest, with another gap and another ranking of the magnetic orders. In our tests against measurement, r²SCAN bound trivalent americium too weakly, by about 0.8 eV for each Am atom, and tetravalent by 0.4. So it can make americium divalent where it really isn't.", "The ground state's moments on americium are the spins alone, without the orbital moments that spin–orbit coupling brings. In trivalent americium, the usual kind, the orbital moment cancels the spin, so americium may really have no moment.", "r²SCAN puts the filled 5f levels of americium too high and the empty ones too low, so the real gap may be much wider than r²SCAN's, as it was by 1.5 to 2 eV in our tests of three dioxides.", "r²SCAN can choose the wrong magnetic order, or give one to a crystal that really has none."], "caution": "The crystal's structure or ground state is in some doubt; see the notes after the results.", "values": {"filled_shells": {"Ag 4d": {"electrons_per_atom": 9.9, "centre_eV": -0.94, "lower_mark_eV": -2.6, "upper_mark_eV": -0.3}, "Am 6d": {"electrons_per_atom": 1.1, "centre_eV": -4.93, "lower_mark_eV": -5.4, "upper_mark_eV": -3.0}, "Am 5f": {"electrons_per_atom": 5.7, "centre_eV": -1.68, "lower_mark_eV": -4.3, "upper_mark_eV": -0.8}, "F 2p": {"electrons_per_atom": 5.6, "centre_eV": -4.11, "lower_mark_eV": -5.2, "upper_mark_eV": -2.3}}, "shares_within_0.3_eV_of_the_valence_band_top_percent": {"Ag 4d": 75, "F 2p": 20, "Am 5f": 3, "the rest": 1}, "shares_within_0.3_eV_of_the_conduction_band_bottom_percent": {"Am 5f": 77, "F 2p": 15, "Ag 4d": 5, "the rest": 2}, "shares_of_the_highest_filled_state_percent": {"Ag 4d": 70, "F 2p": 23, "Am 5f": 5, "the rest": 1}, "shares_of_the_lowest_empty_state_percent": {"Am 5f": 77, "F 2p": 14, "Ag 4d": 6, "the rest": 3}, "other_spins_edge_below_the_valence_band_top_eV": 0.1, "other_spins_edge_above_the_conduction_band_bottom_eV": 1.91, "top_and_bottom_have_opposite_spins": false}, "structure": {"cell": {"a": 8.243, "b": 7.765, "c": 6.885, "beta": 126.35}, "sites": [["Ag", "2a", 0, 0, 0], ["Ag", "4b", 0.0199, 0.2346, 0.515], ["Am", "2a", 0.5269, 0, 0.9907], ["F", "2a", 0.2171, 0, 0.8924], ["F", "2a", 0.6322, 0, 0.746], ["F", "2a", 0.8758, 0, 0.238], ["F", "4b", 0.1145, 0.2958, 0.2509], ["F", "4b", 0.3946, 0.2237, 0.7513]], "relaxed_in": "r²SCAN", "starting_structure": "a guess, made by putting other elements into another crystal's structure, with its cell estimated from like compounds, by learned potentials and a fit to DFT's volumes"}, "ground_state": {"method": "r²SCAN", "program": "our DFT code", "energy_above_hull_meV_per_atom": 20, "magnetic_order": "ferromagnetic", "kind_of_order_is_decided_in_this_method": false}, "notes_on_the_results": {"notes": ["The remaining notes are on the crystal's structure and ground state.", "The magnetic order is undecided, since the lowest states are too close to rank with confidence."]}, "run_times": {"this_property": ["Our DFT code, r²SCAN single point with density of states (11 atoms, 6×6×6 k-mesh, 11×11×11 k-mesh for the density of states, spin-polarised): 1.7 min on 16 vCPUs (AMD EPYC)."]}}